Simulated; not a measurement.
{"formula": "Y6SnP2Te3", "space_group": "C2/m", "property": "optical response and colour of a metal", "method": {"name": "r²SCAN+rVV10", "program": "dft", "known_error": "In our tests on 21 metals, its reflectance near 633 nm missed the measured one by 4 percentage points in the median, but by 19 to 28 in copper, TiN and AuAl₂, and in an earlier test by 38 in VN."}, "notes": ["The spectrum is that of independent particles, without local fields or spin–orbit coupling. The free electrons' damping isn't calculated, but taken as 0.1 eV. The transitions between bands are smeared by 0.1 eV, and their lifetimes, which would smooth peaks and dips, are left out.", "A reflectance is a flat surface's at normal incidence, and the colour is that of its mirror reflection in daylight. They and ε are means over polarisations. The film is free-standing and has that mean ε, and the sunlight is AM1.5G. The sphere is far smaller than the wavelength, and a value for a range is a mean over photon energy. The dip is the lowest clear local minimum from 390 to 750 nm, and its place is only rough.", "The lowest plasmon is taken as the first energy at which ε₁ rises through zero with an ε₂ under 2, or under 5 if that zero is sharp. The strongest peak of energy loss can lie far higher. Over 8 eV ε₁ often grazes zero, so the plasmon can be many eV wide, and another zero could have counted. Its energy hasn't been tested against measurement."], "structure": {"cell": {"a": 18.597, "b": 4.196, "c": 8.589, "beta": 104.53}, "sites": [["Y", "4i", 0.1663, 0, 0.1127], ["Y", "4i", 0.1761, 0, 0.5645], ["Y", "4i", 0.4889, 0, 0.7509], ["Sn", "2a", 0, 0, 0], ["P", "4i", 0.3311, 0, 0.6619], ["Te", "2c", 0, 0, 0.5], ["Te", "4i", 0.3355, 0, 0.1675]], "relaxed_in": "r²SCAN+rVV10", "starting_structure": "a calculated one from the Alexandria database"}, "values": {"unscreened_plasma_energy_of_free_electrons_eV": 3.26, "least_unscreened_plasma_energy_over_polarisations_eV": 2.46, "polarisation_of_plasmon_and_onset": "in the direction in which the crystal conducts best", "lowest_plasmon_eV": 15.84, "interband_onset_eV": null, "reflectance_percent": {"450 nm": 31, "550 nm": 30, "633 nm": 33, "650 nm": 33}, "permittivity_at_633_nm": {"ε1": 5.4, "ε2": 8.2}, "dip_in_reflectance": {"wavelength_nm": 500, "reflectance_percent": 29}, "interband_ε2": {"0.5 eV": 15, "0.75 eV": 7.0, "1 eV": 4.5, "1.25 eV": 6.3, "1.5 eV": 8.3, "2 eV": 8.0, "3 eV": 7.7, "5 eV": 9.5}, "colour_CIELAB": {"L*": 62, "a*": 3, "b*": 0, "C*": 3}, "sunlight_absorbed_by_an_opaque_piece_percent": 63, "daylight_through_a_10_nm_film_percent": 49, "width_of_hyperbolic_range_eV": 0.06, "absorption_of_a_small_sphere_in_water_um2_per_um3": {"400 to 700 nm": 13, "700 to 1350 nm": 9.6}, "mean_interband_ε2_from_800_to_2500_nm": 7.5}, "ground_state": {"method": "r²SCAN+rVV10", "program": "dft", "energy_above_hull_meV_per_atom": 31, "magnetic_order": "none"}, "notes_on_the_results": {"notes": ["The free electrons' plasma energy is 3.26 eV (3.8 along b, 3.4 at 34° from a and 2.5 at 19° from c). The plasmon is given for light polarised in the direction in which the crystal conducts best. That polarisation's ε₁ first rises through zero at 1.18 eV, but with an ε₂ of 5.8 that is too damped to count as a plasmon. The lowest zero that is sharp, or has little loss, is the plasmon at 15.84 eV.", "Up to 8 eV, the mean ε₂ of the transitions between bands has local peaks of 8.6 at 1.8 eV and 9.9 at 4.7 eV. For light polarised in the direction in which the crystal conducts best, the ε₂ of the transitions between bands is already over 1 at 0.3 eV, the lowest energy that is looked at, so no onset is given. A clear window, in which it stays under 1 just above the plasmon, is looked for only where the plasmon lies under 5 eV.", "At 633 nm, depending on the polarisation, the reflectance runs from 30 to 34%, a contrast of 4 points.", "Between 0.5 and 5 eV, a small sphere of it in water absorbs with its most prominent peak at 1.03 eV, where its cross-section for each volume is 12 μm² per μm³ and ε is −1.6 + 5.7i for the polarisation that absorbs most. By 5 eV that cross-section has risen further, to 43. The sphere's plasmon needs ε₁ near −3.5 and a small ε₂.", "From 0.86 eV to 0.92 eV the crystal is hyperbolic: ε₁ is negative for one polarisation and positive for another, and in both larger in size than ε₂. The loss matters least at 0.88 eV, where ε is −8.5 + 6.9i at 44° from a and 5.1 + 4.2i at 30° from c. Its lower end is set by the positive ε₁, and just beyond it ε is 4.0 + 4.3i at 30° from c. Its upper end is set by the negative ε₁, and just beyond it ε is −5.8 + 6.1i at 45° from a."]}, "run_times": {"this_property": ["r²SCAN+rVV10 single point with independent-particle optics (12 atoms, 192 k-points, 96-point k-mesh for the optics, 189 bands, k·p interpolation between the k-points): 52 s on 16 vCPUs (AMD EPYC)."]}}